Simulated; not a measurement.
{"formula": "CrNi14Ge", "space_group": "P4/mmm", "property": "plasma frequency and Fermi velocity", "method": {"name": "r²SCAN", "program": "The DFT code and BoltzTraP2 26.3.1", "known_error": "In our tests on 28 metals, its plasma frequencies missed the measured ones by 13% in the median and were mostly too high, most of all in the magnets Fe and FeSn, at 1.7 and 2.6 times the measured."}, "notes": ["BoltzTraP2 interpolated the bands from 5110 irreducible k-points. The sums over the Fermi surface are at 300 K, without spin–orbit coupling. The plasma frequency is Drude's, unscreened. All electrons are taken to have one mean free path λ, which isn't calculated. Correlations that make electrons heavier are left out.", "These are the figures of the magnetic order that is given, and can change much with that order.", "The remaining notes are on the crystal's structure and ground state.", "r²SCAN puts the magnetic metals Cr, Fe and Co too low in energy beside many of their compounds, so one that has been made can seem unstable, most of all where that element is among its competing phases.", "r²SCAN can give a metal moments that are too large, or that the real one lacks, and can choose the wrong order."], "structure": {"cell": {"a": 4.964, "c": 7.023}, "sites": [["Cr", "1a", 0, 0, 0], ["Ni", "1b", 0, 0, 0.5], ["Ni", "1d", 0.5, 0.5, 0.5], ["Ni", "2e", 0, 0.5, 0.5], ["Ni", "2f", 0, 0.5, 0], ["Ni", "8r", 0.2498, 0.2498, 0.2547], ["Ge", "1c", 0.5, 0.5, 0]], "relaxed_in": "r²SCAN", "starting_structure": "a calculated one from the Alexandria database"}, "values": {"plasma_frequency_eV": 3.63, "rms_fermi_velocity_1e5_m_per_s": 2.29, "resistivity_times_mean_free_path_1e-16_ohm_m2": 11.2, "lowest_plasma_frequency_eV": 3.08, "highest_plasma_frequency_eV": 3.88, "resistivity_times_mean_free_path_along_best_axis_1e-16_ohm_m2": 10.1, "resistivity_times_mean_free_path_along_worst_axis_1e-16_ohm_m2": 14.2, "spin_polarisation_of_current_percent": 16}, "ground_state": {"method": "r²SCAN", "program": "dft", "energy_above_hull_meV_per_atom": 31, "magnetic_order": "ferrimagnetic"}, "notes_on_the_results": {"notes": ["The plasma frequency is 3.88 eV in the ab plane and 3.08 along c, with a root mean square of 3.63.", "The resistivity times λ is 10.1 × 10⁻¹⁶ Ω m² in the ab plane and 14.2 along c, with a harmonic mean of 11.2.", "The mean plasma frequency is 2.77 eV for the majority spin and 2.35 eV for the minority spin, which add in squares. In these sums the two spins have 0.14 and 0.89 states per eV and atom, with root-mean-square velocities of 4.70 and 1.60 × 10⁵ m/s. With one relaxation time, the current's spin polarisation is 16%, in favour of the majority spin."]}, "run_times": {"this_property": ["r²SCAN single point with band energies, 43 runs (16 atoms, 1,210 k-points, spin-polarised): from 45 s (bands at 60 k-points) to 3.7 min (bands at 160 k-points) on 16 vCPUs, summing to 69 min.", "BoltzTraP2, band interpolation and Boltzmann transport, 5 runs (16 atoms, 26 bands): from 6 s (60 irreducible k-points) to 43 s (1,869 irreducible k-points) on 4 vCPUs (AMD EPYC), summing to 73 s.", "BoltzTraP2, band interpolation and Boltzmann transport (16 atoms, 26 bands, 5,110 irreducible k-points): 2.4 min on 32 vCPUs (Intel Xeon).", "Together these used 20 vCPU-hours."]}}